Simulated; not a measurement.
{"property": "adsorption energy", "adsorbate": "ZrCp(NMe2)3", "adsorbate_name": "(cyclopentadienyl)tris(dimethylamido)zirconium", "adsorbate_formula": "C11H23N3Zr", "surface": "bare Cu(100)", "series": ["Adsorption of compounds of Zr on bare Cu(100), changing the ligands"], "definition": "The energy of the slab with one adsorbate, less those of the relaxed clean slab and the free adsorbate, so that a negative one means binding. It has no zero-point, thermal or spin–orbit term.", "method": "Plane-wave PAW DFT, with a dipole correction and Gaussian smearing of 0.2 eV, extrapolated to none. r²SCAN+rVV10 relaxed the slabs at a cutoff of 570 eV with a shifted 2×2 mesh, and their energies are single points with a shifted 4×4 mesh. rev-vdW-DF2 and vdW-DF2 each relaxed the lowest structure and its references again, with no search of its own (so a looser form may be lower in it) and with the slab scaled to its own lattice, at 510 eV (570 for vdW-DF2). The free adsorbate is in a box, at Γ with 0.01 eV of smearing, relaxed from a conformer that the learned potential OrbMol chose. The DFT code's cutoffs are the middle of a smooth edge, and its single points have its search for lower electronic states. The slab's runs have no spin.", "slab": "The slab was cut from the bulk crystal, with 4 atomic layers. The lowest 2 are held at the bulk's places. Its cell has 64 Cu, and one adsorbate on one side, which is 0.99 per nm².", "search": "The learned potential PET-MAD with D3 and another learned potential proposed poses from 240 starts and 48 further moves. DFT took a few steps in 14 trials, and went on to relax 4. The search was for the whole molecule, and didn't look for its reactions, whose products may lie much lower. A further search with PET-MAD, from 80 more starts, let the molecule's ligands slip on its metal, and DFT's trials include its best whole poses. Starts were put in contact, so a barrier may lie between the gas and a structure here.", "known_errors": "Against 16 measured energies of NH₃ and small organic molecules on Cu, Ag, Au and Pt, r²SCAN+rVV10 failed our check. It missed them by 0.22 eV on average (31% of their mean), always binding too strongly, and changes between like cases by 0.22 eV (42%). The other methods' errors in the energies were 11% in rev-vdW-DF2, 34% in vdW-DF2 and 55% in RPBE (4 cases). None of those adsorbates had Zr. Against the RPA on its own structures, on Cu, Ru, Mo and TiN, r²SCAN+rVV10 bound molecules more strongly by 0.42 eV on average (44%, in 38 cases), and atoms and radicals by 0.45 eV (12%, in 17). rev-vdW-DF2 did so by 21% and 13%. In 70 random cases, two searches that were at least as thorough as this one differed by over 0.05 eV in five (by up to 1.2 eV, or about 50%), and in a sixth only one of them found a minimum with the molecule whole. So a lower structure is missed in a few per cent or more. In 25 cases, 1.3 to 2 times the area moved the energy by 0.02 eV on average (1%), and 0.19 at most. On ten metallic faces two more held layers moved CO's and O's energies by 0.06 eV on average (2%), and by 0.13 at most.", "adsorption_energy_eV": {"r²SCAN+rVV10": -1.9, "rev-vdW-DF2": -1.29, "vdW-DF2": -0.77}, "agreement": "The 3 functionals agree on the sign. They span 1.13 eV, or 59% of r²SCAN+rVV10's value.", "log10_of_the_desorption_rate_per_s": {"about": "Only an estimate, which takes the binding energy for the barrier. Its prefactor of 1e16 per second is assumed, and could be off by two or three powers of ten. Each 0.1 eV of error in the energy is about another, and r²SCAN+rVV10 mostly binds too strongly, so the true rate is probably higher, and may lie outside the range. A reaction may come first.", "150 °C": {"r²SCAN+rVV10": -7, "range_over_the_functionals": [-7, 7]}, "300 °C": {"r²SCAN+rVV10": -1, "range_over_the_functionals": [-1, 9]}}, "in_r²SCAN+rVV10": {"geometry": {"about": "A bond here is a distance within 0.4 Å of the sum of two covalent radii, or 0.3 Å with H.", "binding": "3 of its N are each bonded to 1 Cu of the surface.", "bonds_to_the_surface": {"adsorbate N (which had bonds to 2 C and 1 Zr) to surface Cu": {"ang": [2.14, 2.18, 2.19], "bond_index_ICOBI": [0.16, 0.15, 0.15]}}, "height_of_its_lowest_N_over_the_outermost_Cu_ang": 2.34, "its_most_changed_bonds_free_and_adsorbed_ang": {"Zr–N": [[2.061, 2.181], [2.073, 2.169], [2.061, 2.134]], "Zr–C": [[2.536, 2.622], [2.561, 2.606], [2.567, 2.605], [2.585, 2.605]], "C–N": [[1.442, 1.46], [1.444, 1.462], [1.445, 1.462], [1.446, 1.459]]}, "largest_move_in_the_slab_but_for_H_ang": {"Cu": 0.33}, "shortest_distance_to_its_periodic_images_ang": 2.71}, "parts_of_the_energy_eV": {"straining_the_slab": 0.53, "straining_the_adsorbate": 1.12, "between_its_periodic_images_without_the_slab": -0.08, "joining_the_two_in_those_shapes": -3.47}, "rVV10's_term_within_the_whole_eV": -1.24, "bader_charges_e": {"net_on_the_adsorbate's_atoms": -0.07, "at_its_closest_bonds_before_and_after": {"adsorbate N (which had bonds to 2 C and 1 Zr)": [-1.24, -1.21], "surface Cu": [-0.02, 0.12]}}, "dipole_of_the_free_adsorbate_debye": 0.41, "work_function_clean_and_covered_eV": [4.66, 2.97], "d_band_centre_of_the_clean_site_from_the_fermi_level_eV": {"Cu": -2.49}, "other_relaxed_structures": [{"binding": "2 of its N are each bonded to 1 Cu of the surface; its Zr is bonded to 1 Cu of the surface. Within the slab 16 Cu–Cu bonds opened and 16 Cu–Cu bonds formed.", "closest_bonds": ["adsorbate N (which had bonds to 2 C and 1 Zr) to surface Cu, 2.04 Å", "adsorbate N (which had bonds to 2 C and 1 Zr) to surface Cu, 2.06 Å"], "energy_from_the_same_zero_eV": -1.71}], "structure": {"about": "In Å, from the slab's nearest atom, with z along the outward normal.", "cell_ang": [[10.07, 0.0, 0.0], [0.0, 10.07, 0.0], [0.0, 0.0, 29.0]], "adsorbate": ["Zr 1.54 -0.77 2.59", "C 1.20 -1.82 4.95", "C 0.38 -0.67 4.92", "C 1.21 0.47 4.86", "C 2.55 0.02 4.88", "C 2.55 -1.39 4.92", "H 0.85 -2.84 5.03", "H -0.70 -0.67 4.96", "H 0.89 1.50 4.83", "H 3.42 0.65 4.88", "H 3.42 -2.01 4.95", "C -0.79 1.30 2.54", "N -0.45 -0.05 2.09", "C -1.62 -0.89 2.35", "H -1.63 1.70 1.95", "H -1.09 1.31 3.60", "H 0.04 1.99 2.40", "H -2.50 -0.53 1.79", "H -1.90 -0.89 3.42", "H -1.46 -1.92 2.03", "C 3.34 -3.46 2.59", "N 2.11 -2.82 2.13", "C 1.01 -3.75 2.38", "H 3.53 -4.37 2.00", "H 4.21 -2.81 2.45", "H 3.26 -3.75 3.65", "H 0.04 -3.31 2.15", "H 1.10 -4.64 1.73", "H 1.01 -4.10 3.42", "C 2.98 2.02 2.39", "N 3.08 0.61 2.06", "C 4.44 0.17 2.35", "H 3.72 2.60 1.83", "H 3.16 2.21 3.46", "H 1.99 2.42 2.13", "H 5.16 0.72 1.71", "H 4.73 0.37 3.39", "H 4.57 -0.90 2.14"], "nearest_atoms_of_the_slab": ["Cu 0.00 0.00 0.00", "Cu 2.31 -2.36 0.01", "Cu 5.04 0.10 -0.37", "Cu 2.55 0.19 -0.03", "Cu -2.58 0.10 -0.37", "Cu -0.09 -4.98 -0.35", "Cu 2.44 -4.93 -0.36", "Cu 4.97 2.63 -0.36", "Cu 2.43 2.69 -0.36", "Cu -0.16 -2.48 -0.34", "Cu -2.60 2.62 -0.32", "Cu -2.65 -2.44 -0.36", "Cu 4.96 -4.94 -0.32", "Cu -0.07 2.61 -0.33", "Cu 4.94 -2.42 -0.33", "Cu 1.19 -3.64 -2.03"]}}, "as_the_other_functionals_relaxed_it": {"rev-vdW-DF2": {"lattice_longer_by_percent": 1.3, "bond_from_its_N_to_Cu_ang": 2.19}, "vdW-DF2": {"lattice_longer_by_percent": 5.4, "binding": "No atom of it is within bonding distance of the surface, and it has no ordinary hydrogen bond.", "distance_from_its_H_to_Cu_ang": 2.39}}, "orbital_levels_from_the_vacuum_eV": {"about": "An empty level within 1.2 eV of the vacuum is left out.", "r²SCAN+rVV10": {"free_adsorbate": {"highest_filled": -4.51}}}, "runs_below": "They are those on the slab with its adsorbate, and any that ran out of memory. The references' had like inputs, and are left out with their warnings. The first steps were stopped after six on purpose, which the DFT code can call a failure.", "run_times": ["run in the DFT code that needed more memory: 65 s on 8 vCPUs (AMD EPYC).", "relaxations with a learned potential, and not DFT (102 atoms): 45 s on one shared H100.", "search for poses with the learned potential PET-MAD-S 1.6.0 and D3, 2 runs (102 atoms): 1,300 to 2,473 s each on 16 vCPUs (Intel Xeon).", "r²SCAN+rVV10 first steps from several poses in the DFT code, 4 runs (102 atoms): 1,062 to 3,547 s each on 8 vCPUs (AMD EPYC, Intel Xeon).", "r²SCAN+rVV10 relaxation, 4 runs (102 atoms): 320 to 1,130 s each on 8 vCPUs (Intel Xeon).", "r²SCAN+rVV10 single point, 2 runs (102 atoms): 206 to 638 s each on 16 vCPUs (AMD EPYC).", "rev-vdW-DF2 relaxation (102 atoms): 659 s on 8 vCPUs (Intel Xeon).", "rev-vdW-DF2 single point (102 atoms): 293 s on 16 vCPUs (Intel Xeon).", "vdW-DF2 relaxation (102 atoms): 3,955 s on 8 vCPUs (Intel Xeon).", "vdW-DF2 single point (102 atoms): 328 s on 16 vCPUs (Intel Xeon)."]}